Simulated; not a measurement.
{"formula": "Y2Ni4As3P", "space_group": "P-4m2", "property": "plasma frequency and Fermi velocity", "method": {"name": "r²SCAN", "program": "The DFT code and BoltzTraP2 26.3.1", "known_error": "In our tests on 28 metals, its plasma frequencies missed the measured ones by 13% in the median and were mostly too high, most of all in the magnets Fe and FeSn, at 1.7 and 2.6 times the measured."}, "notes": ["BoltzTraP2 interpolated the bands from 840 irreducible k-points. The sums over the Fermi surface are at 300 K, without spin–orbit coupling. The plasma frequency is Drude's, unscreened. All electrons are taken to have one mean free path λ, which isn't calculated. Correlations that make electrons heavier are left out."], "structure": {"cell": {"a": 4.1, "c": 9.21}, "sites": [["Y", "2g", 0, 0.5, 0.2534], ["Ni", "1a", 0, 0, 0], ["Ni", "1b", 0.5, 0.5, 0], ["Ni", "2g", 0, 0.5, 0.613], ["As", "1c", 0.5, 0.5, 0.5], ["As", "2g", 0, 0.5, 0.8676], ["P", "1d", 0, 0, 0.5]], "relaxed_in": "r²SCAN", "starting_structure": "a calculated one from the Alexandria database"}, "values": {"plasma_frequency_eV": 3.92, "rms_fermi_velocity_1e5_m_per_s": 5.39, "resistivity_times_mean_free_path_1e-16_ohm_m2": 18.2, "lowest_plasma_frequency_eV": 2.99, "highest_plasma_frequency_eV": 4.31, "resistivity_times_mean_free_path_along_best_axis_1e-16_ohm_m2": 14.6, "resistivity_times_mean_free_path_along_worst_axis_1e-16_ohm_m2": 35.2}, "ground_state": {"method": "r²SCAN", "program": "dft", "energy_above_hull_meV_per_atom": 77, "magnetic_order": "none"}, "notes_on_the_results": {"notes": ["The plasma frequency is 4.31 eV in the ab plane and 2.99 along c, with a root mean square of 3.92. On their own k-mesh, these sums have 0.31 states per eV and atom at the Fermi level.", "The resistivity times λ is 14.6 × 10⁻¹⁶ Ω m² in the ab plane and 35.2 along c, with a harmonic mean of 18.2."]}, "run_times": {"this_property": ["r²SCAN single point with band energies (10 atoms, 294 k-points, bands at 60 k-points): 25 s on 4 vCPUs (AMD EPYC).", "r²SCAN single point with band energies, 6 runs (10 atoms, 294 k-points): from 12 s (bands at 135 k-points) to 36 s (bands at 840 k-points) on 16 vCPUs (AMD EPYC), summing to 2.3 min.", "BoltzTraP2, band interpolation and Boltzmann transport, 4 runs (10 atoms): from 3 s (5 bands, 60 irreducible k-points) to 9 s (6 bands, 840 irreducible k-points) on 4 vCPUs (AMD EPYC), summing to 21 s.", "Together these used 39 vCPU-minutes."]}}